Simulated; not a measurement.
{"formula": "VCrIrPt", "space_group": "Pmmm", "property": "relaxed structure and formation energy", "method": {"name": "r²SCAN", "program": "dft", "known_error": "On magnetic metals in our tests, it missed measured formation enthalpies by 0.08 eV per atom and volumes by 2% on average. Its competing phases and elements may have used any of our builds. Put on one zero, their energies agreed within 0.13 meV per atom in nine of ten, but about one magnetic run in fifty ended in another state."}, "notes": ["A learned potential took the relaxation's first steps, and DFT finished it. No distortion of lower symmetry was looked for, except any that an order of spins or orbitals brings, so the crystal may be unstable against one.", "The values with spin–orbit coupling rest on a further run, with no atom moved and the spins started along c. All the others leave it out.", "The hull is built from a list of measured and predicted phases of these elements, in the same method. Most of those were relaxed by a learned potential and then loosely by DFT, which in a few left the potential's cell as it was.", "In our tests the cohesive energies of 22 transition metals missed by 0.4 eV per atom on average, and a compound carries its elements' errors in proportion.", "The states at the Fermi level are averaged over about 0.1 eV.", "Our list of phases has no other structure of this formula, so none was compared.", "r²SCAN puts the magnetic metals Cr, Fe and Co too low in energy beside many of their compounds, so one that has been made can seem unstable, most of all where that element is among its competing phases. In our tests, the formation energies of CoSb, Co₂P, Zr₂Co, HfCo₂, FeGe, FeSi and Cr₃Si lay about 0.1 to 0.2 eV per atom above measured ones, but those of Pt's alloys with Cr or Fe (CrPt₃, FePt, FePt₃ and Fe₃Pt) lay about as far below.", "r²SCAN can give a metal moments that are too large, or that the real one lacks, and can choose the wrong order."], "values": {"formation_energy_eV_per_atom": -0.466, "energy_above_hull_meV_per_atom": 75, "cohesive_energy_eV_per_atom": 5.71, "band_gap_eV": 0.0, "states_at_fermi_level_per_eV_per_atom": 0.76, "unenhanced_sommerfeld_coefficient_mJ_per_K2_per_mol_of_atoms": 1.79, "density_g_per_cm3": 14.62, "volume_Å3_per_atom": 13.92, "magnetic_order": "ferrimagnetic", "kind_of_order_is_decided_in_this_method": true, "net_moment_μB_per_formula_unit": 1.5, "formation_energy_with_spin_orbit_eV_per_atom": -0.463, "band_gap_with_spin_orbit_eV": 0.0, "states_at_fermi_level_with_spin_orbit_per_eV_per_atom": 0.77, "dimensions_of_bonding": 3, "is_polar": false, "nearest_neighbours_Å": {"Cr–Pt": 2.67, "V–Ir": 2.67}, "neighbours": {"V": "4 Ir at 2.67 Å, 4 Pt at 2.70 Å and 4 Cr at 2.73 Å [cuboctahedron]", "Cr": "4 Pt at 2.67 Å, 4 Ir at 2.70 Å and 4 V at 2.73 Å [cuboctahedron]", "Ir": "4 V at 2.67 Å, 4 Cr at 2.70 Å and 4 Pt at 2.73 Å [cuboctahedron]", "Pt": "4 Cr at 2.67 Å, 4 V at 2.70 Å and 4 Ir at 2.73 Å [cuboctahedron]"}, "shortest_distances_of_other_pairs_Å": {"V–V": 3.73, "Cr–Cr": 3.73, "Ir–Ir": 3.73, "Pt–Pt": 3.73}, "lowest_mixture_of_other_formulas": [{"formula": "CrPt", "space_group": "P4/mmm", "share_of_atoms": 0.5, "formation_energy_eV_per_atom": -0.477, "structure_is_from": "the Materials Project"}, {"formula": "VIr", "space_group": "Cmmm", "share_of_atoms": 0.5, "formation_energy_eV_per_atom": -0.605, "structure_is_from": "the Materials Project"}], "energy_above_that_mixture_meV_per_atom": 75}, "structure": {"cell": {"a": 3.733, "b": 3.829, "c": 3.896}, "sites": [["V", "1a", 0, 0, 0], ["Cr", "1g", 0, 0.5, 0.5], ["Ir", "1f", 0.5, 0.5, 0], ["Pt", "1d", 0.5, 0, 0.5]], "relaxed_in": "r²SCAN", "before_relaxation": {"source": "a calculated one from the Alexandria database", "space_group": "Pmmm", "cell": {"a": 3.767, "b": 3.821, "c": 3.862}, "sites": [["V", "1a", 0, 0, 0], ["Cr", "1g", 0, 0.5, 0.5], ["Ir", "1f", 0.5, 0.5, 0], ["Pt", "1d", 0.5, 0, 0.5]]}}, "notes_on_the_results": {"notes": ["The formation energy is relative to bcc V, antiferromagnetic bcc Cr, fcc Ir and fcc Pt."]}, "run_times": {"relaxation_and_ground_state": ["The learned potential PET-OMat, first guess at the structure, which DFT may not use (4 atoms): 7 s on 4 vCPUs (AMD EPYC).", "r²SCAN single point (4 atoms, 150 k-points, spin-polarised): 58 s on 4 vCPUs (AMD EPYC).", "r²SCAN relaxation, 4 runs (spin-polarised): from 11 s (4 atoms, 686 k-points, 6 steps) to 33 s (8 atoms, 784 k-points, 5 steps) on 16 vCPUs (AMD EPYC), summing to 96 s.", "r²SCAN single point, 14 runs (light settings): from 6 s (4 atoms, 784 k-points, spin-polarised) to 34 s (8 atoms, 432 k-points, spin-polarised) on 4 vCPUs (AMD EPYC), summing to 4.2 min.", "r²SCAN single point, 3 runs (8 atoms, spin-polarised): from 10 s (400 k-points, light settings) to 25 s (784 k-points) on 16 vCPUs (AMD EPYC), summing to 46 s.", "r²SCAN single point with band energies (4 atoms, 3,744 k-points, bands at 559 k-points, spin-polarised): 18 s on 16 vCPUs (AMD EPYC).", "r²SCAN single point with density of states (4 atoms, 2,662 k-points, spin-polarised): 16 s on 16 vCPUs (AMD EPYC).", "r²SCAN+SOC single point with density of states (4 atoms, 2,662 k-points): 42 s on 16 vCPUs (AMD EPYC).", "Together these used 79 vCPU-minutes."]}}